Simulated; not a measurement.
{"formula": "Tl3Ca2PaSe6", "space_group": "C2/m", "property": "effective masses", "method": {"name": "r²SCAN+rVV10 without spin–orbit coupling or phonons, as the bare bands' conductivity masses, averaged over each edge's carriers at 300 K", "program": "The DFT code and BoltzTraP2 26.3.1"}, "notes": ["A carrier's mass is the harmonic mean over directions.", "The distance to the next band is the least at one k-point, among the states within 0.1 eV of the edge.", "A density-of-states mass gives the effective density of states at 300 K, and can lie under the conductivity mass where a band isn't parabolic.", "Values are capped at 50 mₑ. A heavier mass is only rough, and the interpolation's noise can make it far too light.", "In reality an actinide's 5f bands are much changed by spin–orbit coupling and by correlation, which are left out, so the figures for any edge that is made of them are only a rough guide.", "Coordinates of k are in the reciprocal axes of the conventional cell.", "The remaining notes are on the crystal's structure and ground state.", "Few compounds of Pa have been made, so a missing competing phase is likelier than usual.", "The gap in r²SCAN+rVV10 is typically 20 to 30% too narrow, by our tests.", "With spin–orbit coupling a gap in r²SCAN+rVV10 is usually too narrow, so it needn't be nearer the real one than the gap without."], "caution": "Some of these results are doubtful; see the notes after them.", "values": {"electron_mass_mₑ": "over 50", "electron_masses_by_direction_mₑ": {"along b": 41, "at 11° from a": 44, "at 11° from the normal to the ab plane": "over 50"}, "electron_density_of_states_mass_mₑ": 18, "effective_density_of_conduction_states_at_300_K_per_cm3": 2e+21, "conduction_bottom_at": "zone-boundary point k = (0, 1, 0.5)", "distance_to_the_next_conduction_band_eV": 0.05, "hole_mass_mₑ": 0.61, "hole_masses_by_direction_mₑ": {"at 4° from the normal to the ab plane": 0.34, "at 4° from a": 0.96, "along b": 1.1}, "hole_density_of_states_mass_mₑ": 0.68, "effective_density_of_valence_states_at_300_K_per_cm3": 1.4e+19, "valence_top_at": "zone-boundary point k = (0, 0, 0.5)", "distance_to_the_next_valence_band_eV": 0.72}, "structure": {"cell": {"a": 7.277, "b": 12.566, "c": 8.006, "beta": 107.41}, "sites": [["Tl", "2a", 0, 0, 0], ["Tl", "4g", 0, 0.3296, 0], ["Ca", "4h", 0, 0.166, 0.5], ["Pa", "2d", 0, 0.5, 0.5], ["Se", "4i", 0.2569, 0, 0.7129], ["Se", "8j", 0.2262, 0.3428, 0.7062]], "relaxed_in": "r²SCAN+rVV10", "starting_structure": "a calculated one from the Alexandria database"}, "ground_state": {"method": "r²SCAN+rVV10", "program": "dft", "energy_above_hull_meV_per_atom": 0, "magnetic_order": "none"}, "notes_on_the_results": {"notes": ["Electrons, whose edge lies at the zone-boundary point k = (0, 1, 0.5): 40.9 mₑ along b, 43.9 at 11° from a and 79 at 11° from the normal to the ab plane, with a harmonic mean of 50. Their density-of-states mass, with all bands and valleys, is 18.3 mₑ. At the edge's own wavevector, the next band lies 0.28 eV higher. Among the states within 0.1 eV of the edge, that vertical distance falls to about 0.05 eV.", "HSE06 puts the conduction bottom at zone-boundary point k = (0.5, 0.5, −0.5), so the electrons' masses may differ from these.", "With spin–orbit coupling the conduction bottom is at Γ, so the electrons' masses may differ from these."], "on_the_method": {"known_error": "We have no test on bands as narrow as its electrons', whose masses depend strongly on the functional, and whose real carriers often hop as small polarons."}}, "run_times": {"this_property": ["r²SCAN+rVV10 single point with band energies, 6 runs (12 atoms, 24 k-points): from 10 s (bands at 55 k-points) to 36 s (bands at 320 k-points) on 16 vCPUs, summing to 2.0 min.", "BoltzTraP2, band interpolation and Boltzmann transport (12 atoms, 8 bands, 648 irreducible k-points): 34 s on 4 vCPUs (AMD EPYC).", "Together these used 34 vCPU-minutes."]}}